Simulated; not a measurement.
{"formula": "CaCoTeO6", "space_group": "C2", "property": "band gap", "method": {"name": "HSE06, without phonons or spin–orbit coupling, but for the values that name the coupling", "program": "our DFT code", "known_error": "In our tests on 44 magnetic insulators of 3d metals, HSE06 missed the measured gap, mostly an edge of absorption, by 0.7 eV on average, and was usually too wide."}, "notes": ["Excitations within a partly filled d shell can absorb light far below this gap.", "That is with the moments along c, and is only an estimate, since a magnet's band edges may be other states in the two methods.", "Coordinates of k are in the reciprocal axes of the conventional cell.", "The remaining notes are on the crystal's structure and ground state.", "The crystal's structure is within 0.1 Å of space group P312.", "r²SCAN+U can choose the wrong magnetic order, or give one to a crystal that really has none.", "With a U, an order of the d orbitals can distort a crystal far more than it really does."], "caution": "The crystal's structure or ground state is in some doubt; see the notes after the results.", "values": {"band_gap_eV": 2.87, "gap_type": "direct", "valence_top_at": "zone-boundary point k = (0, 1, 0)", "conduction_bottom_at": "zone-boundary point k = (0, 1, 0)", "least_direct_gap_eV": 2.87, "band_gap_with_spin_orbit_eV": 2.86, "sizes_of_the_largest_moments_within_atomic_spheres_μB": {"Co": 0.92}}, "structure": {"cell": {"a": 5.028, "b": 8.603, "c": 5.085, "beta": 90.57}, "sites": [["Ca", "2a", 0, 0, 0], ["Co", "2b", 0, 0.6699, 0.5], ["Te", "2b", 0, 0.331, 0.5], ["O", "4c", 0.129, 0.5019, 0.7071], ["O", "4c", 0.1795, 0.8087, 0.7086], ["O", "4c", 0.1908, 0.1835, 0.7113]], "relaxed_in": "r²SCAN+U (U = 2.3 eV on Co)", "starting_structure": "a guess, made by putting other elements into a structure that a learned potential had relaxed, and scaling its cell"}, "ground_state": {"method": "r²SCAN+U", "program": "our DFT code", "energy_above_hull_meV_per_atom": 7, "band_gap_eV": 1.67, "band_gap_with_spin_orbit_eV": 1.66, "magnetic_order": "ferromagnetic", "kind_of_order_is_decided_in_this_method": false}, "repeats": [{"of": "a hybrid functional", "report": ["VASP repeated HSE06 on the ground state's structure, at the same band edges, and found a gap of 2.89 eV. It ran on a coarse k-mesh. Its gap is corrected by the change in our DFT code's from that mesh to a finer one, which is under 0.01 eV and is included in that figure.", "Moments in HSE06: Co 0.91 (0.91 before) μB, with a net moment of 1.00 μB per formula unit."], "run_times": {"this_calculation": ["Our DFT code, HSE06 single point with band energies (9 atoms, 3×3×3 k-mesh, bands at 1 k-point, spin-polarised): 27 s on 16 vCPUs (AMD EPYC)."]}}], "notes_on_the_results": {"notes": ["Both edges belong to the minority spin.", "The gap with spin–orbit coupling is HSE06's, less the 0.01 eV that the coupling takes from the gap in r²SCAN+U on this structure.", "The remaining notes are on the crystal's structure and ground state.", "The crystal's relaxation began in space group P312 with 9 atoms in the primitive cell, and didn't keep that symmetry.", "The magnetic order is undecided, since the lowest states are too close to rank with confidence.", "The gap depends on the order: in r²SCAN+U and on the same k-points, another state, with opposed spins and no net moment, has a gap that is 0.07 eV wider."]}, "run_times": {"this_property": ["Our DFT code, HSE06 single point with band energies (9 atoms, 63 k-points, bands at 8 k-points, spin-polarised): 49 s on 16 vCPUs (AMD EPYC)."]}}